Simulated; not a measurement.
{"series": "RhCl(CO)2* + H* → Rh(CO)2* + HCl* on MnP-type RhSi(011)", "what_changes": "the layer that covers the face", "about": "These values are gathered from the members' own records, and the series may have further members that aren't given here. A pair of members is compared in the methods that have both. The methods disagree on it if two put it in opposite orders, each by more than any stated margin, and it's otherwise too close to tell if one is within that margin. Signs are counted likewise. A percentage is null where the mean size is within the margin. Agreement between methods doesn't show that they're right.", "quantities": [{"quantity": "the top above the reactants, in eV", "methods_and_checks": ["Plane-wave PAW DFT. rev-vdW-DF2 made the structures and vibrations, from starts that learned potentials proposed, and r²SCAN+rVV10, optB88-vdW and RPBE are single points on those structures. optB88-vdW is close kin to rev-vdW-DF2, so their agreement shows little. RPBE has no dispersion, so it binds large fragments too weakly, to the slab and to each other. A star marks what is adsorbed. Energies are electronic, with no zero-point energy unless they say so. PET-MAD ran with D3 dispersion. A covered cell keeps its whole layer, and no barrier to getting through that is counted. Against 15 barriers of small molecules on Ru, Rh, Ir and NiAl, derived from measurements (three are those of functionals that match molecular beams, one of them RPBE), the mean absolute error was 0.41 eV (46% of the mean size) in rev-vdW-DF2, 0.50 (55%) in r²SCAN+rVV10, 0.35 (39%) in optB88-vdW and 0.16 (18%) in RPBE. On average rev-vdW-DF2 put the 7 from the gas 0.56 eV (77%) too low, the 5 splittings on the surface 0.29 eV (31%) too low and the 3 recombinations 0.28 eV (22%) too high. In rev-vdW-DF2, 29 differences between them of over 0.2 eV (0.87 on average) were 58% off, and 86% had the right sign. So rev-vdW-DF2 missed our pass mark (0.2 eV and 25%, with differences under 50% off and 85% right in sign). RPBE met it. Trends between faces are barely tested. No measured case had a halogen, a precursor or a large ligand, or was on Mo or a silicide. That check is of clean faces. Among spectators only two values were checked, water's binding among O on Ru and CO's barrier to burning among O on Rh (with 0.44 of a layer, against the measured 0.5), and the mean absolute error was 0.18 eV (20% of the mean size) in rev-vdW-DF2, 0.33 (37%) in r²SCAN+rVV10, 0.18 (21%) in optB88-vdW and 0.27 (30%) in RPBE. These are too few for a pass."], "members": [{"member": "none", "rev-vdW-DF2": 1.42, "r²SCAN+rVV10": 1.59, "optB88-vdW": 1.41, "RPBE": 0.98}, {"member": "H*, 20 in the cell, or 12.6 a nm²", "note": "Its own record lists doubts. ", "rev-vdW-DF2": 1.32, "r²SCAN+rVV10": 1.53, "optB88-vdW": 1.31, "RPBE": 1.22}], "agreement": {"margin": 0.05, "all methods but RPBE": {"on_each_member's_sign": {"agree": 2, "disagree": 0}, "on_each_pair's_order": {"agree": 1, "disagree": 0}}, "all methods": {"on_each_member's_sign": {"agree": 2, "disagree": 0}, "on_each_pair's_order": {"agree": 0, "disagree": 1}}, "r²SCAN+rVV10 against rev-vdW-DF2": {"on_each_member's_sign": {"agree": 2, "disagree": 0}, "on_each_pair's_order": {"agree": 1, "disagree": 0}, "mean_difference": 0.19, "mean_absolute_difference_as_percent_of_the_mean_size": 13.9, "mean_absolute_difference_in_changes_between_members_as_percent_of_their_mean_size": 40.0}, "optB88-vdW against rev-vdW-DF2": {"on_each_member's_sign": {"agree": 2, "disagree": 0}, "on_each_pair's_order": {"agree": 1, "disagree": 0}, "mean_difference": -0.01, "mean_absolute_difference_as_percent_of_the_mean_size": 0.7, "mean_absolute_difference_in_changes_between_members_as_percent_of_their_mean_size": 0.0}, "RPBE against rev-vdW-DF2": {"on_each_member's_sign": {"agree": 2, "disagree": 0}, "on_each_pair's_order": {"agree": 0, "disagree": 1}, "mean_difference": -0.27, "mean_absolute_difference_as_percent_of_the_mean_size": 19.7, "mean_absolute_difference_in_changes_between_members_as_percent_of_their_mean_size": 340.0}}}]}